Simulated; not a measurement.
{"formula": "BaW3O9", "space_group": "Pmma", "property": "magnetic moments under pressure", "method": {"name": "r²SCAN+U (U = 3 eV on W), from cells of slightly less and more volume with the shape and atoms relaxed, at 0 K", "program": "dft", "known_error": "In our tests of r²SCAN on three strongly magnetic metals, the net moment's fall with pressure was within 12% of the measured one in two of them, but three times too small in YFe₂, and in 29 crystals whose d ln m/d ln V was 1 or more, another meta-GGA found no magnetic order in half, and typically differed by a factor of two in the rest."}, "notes": ["The values leave out spin–orbit coupling.", "The remaining notes are on the crystal's structure and ground state.", "The magnetic orders were compared without spin–orbit coupling, which is strong on W, and can change which is lowest.", "r²SCAN+U can choose the wrong magnetic order, or give one to a crystal that really has none.", "A U can give moments to a compound with one d electron that really has none, as it does the metal SrVO₃, and VO₂, whose ions really pair."], "caution": "Some of these results are doubtful; see the notes after them.", "values": {"log_moment_slope_with_log_volume": 2.03, "hydrostatic_bulk_modulus_GPa": 184}, "structure": {"cell": {"a": 7.684, "b": 5.797, "c": 8.218}, "sites": [["Ba", "2e", 0.25, 0, 0.3853], ["W", "2a", 0, 0, 0], ["W", "4j", 0.0038, 0.5, 0.6946], ["O", "2e", 0.25, 0, 0.0041], ["O", "2f", 0.25, 0.5, 0.3159], ["O", "2f", 0.25, 0.5, 0.6899], ["O", "4h", 0, 0.2875, 0.5], ["O", "8l", 0.0032, 0.2473, 0.1697]], "relaxed_in": "r²SCAN+U (U = 3 eV on W)", "starting_structure": "a calculated one from the Alexandria database"}, "ground_state": {"method": "r²SCAN+U", "program": "dft", "energy_above_hull_meV_per_atom": 7, "magnetic_order": "antiferromagnetic"}, "notes_on_the_results": {"notes": ["With 2% less and more volume (steps of 0.02 in ln V), and the shape and atoms relaxed, in the same magnetic order, the pressure changes by +3.86 and −3.52 GPa, which is a bulk modulus of 184 GPa. Each 1% of volume changes a by 0.25%, b by 0.41% and c by 0.34%.", "The integral of the spin density's size, which is 0.13 μB per atom, changes by −3.99% when squeezed and by +4.14% when stretched, so d ln m/d ln V is 2.03.", "Its elastic constants didn't settle whether the structure is mechanically stable, and these results are for it with its symmetry kept.", "The remaining notes are on the crystal's structure and ground state.", "The crystal's relaxation began in space group P2/m with 26 atoms in the primitive cell, and ended within 0.03 Å of the higher symmetry of space group Pmma.", "The crystal comes out as a metal with its U, which suits insulators: a U favours moments, and an order of charges or orbitals that would open a gap can be missed."]}, "run_times": {"this_property": ["r²SCAN+U relaxation in a fixed cell, 7 runs (52 atoms, 126 k-points, spin-polarised): from 3.9 min (3 steps) to 13 min (6 steps) on 16 vCPUs (Intel Xeon), summing to 56 min."]}}